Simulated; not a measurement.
{"formula": "Co2B", "space_group": "Fddd", "property": "surface energy and work function", "of": {"face": "(0 1 0)", "termination": "Co, with Co2B2 at 0.59 Å beneath it as cut"}, "method": {"name": "r²SCAN on a slab", "program": "dft", "known_error": "In our r²SCAN tests on four faces of Fe and Ni, work functions were 0.25 to 1.0 eV too low, and Fe's mean surface energy matched measurement; other magnets' are untested."}, "notes": ["The slab was started in the crystal's magnetic order, and no other was tried at the face.", "The surface stress is rough: in our test on one face of a metal, it went from 0.8 to 1.9 N/m with the mesh and the thickness.", "The moments are sizes, for each element's outermost atoms, however deep those lie. Each is within a sphere whose radius is about 0.4 of its atom's shortest bond, so a change in that bond at the face changes the value by that alone.", "The cut breaks 55.9 Co–Co (2.38 to 2.67 Å), 28.0 Co–B (2.13 to 2.15 Å) and 7.0 B–B (2.07 Å) bonds per nm², for the two new faces together.", "The slab is bare and stoichiometric. A learned potential (PET-OMat) chose its cut and starting positions, from which r²SCAN relaxed it. A reconstruction may have been missed, and no other thickness was tried.", "The remaining notes are on the crystal's structure and ground state.", "r²SCAN puts the magnetic metals Cr, Fe and Co too low in energy beside many of their compounds, so one that has been made can seem unstable, most of all where that element is among its competing phases.", "r²SCAN can give a metal moments that are too large, or that the real one lacks, and can choose the wrong order."], "values": {"surface_energy_J_per_m2": 2.77, "work_function_eV": 4.49, "tensile_surface_stress_averaged_over_directions_N_per_m": 1.1, "outer_atoms_move_out_from_slab_middle_A": {"Co": -0.17}, "moment_within_spheres_of_topmost_atoms_μB": {"Co": 1.87}, "their_moment_within_spheres_in_the_crystal_μB": {"Co": 1.46}}, "structure": {"origin_choice": 2, "cell": {"a": 4.073, "b": 7.212, "c": 14.053}, "sites": [["Co", "16f", 0.125, 0.2925, 0.125], ["Co", "16g", 0.125, 0.125, 0.5416], ["B", "16g", 0.125, 0.125, 0.0006]], "relaxed_in": "r²SCAN", "starting_structure": "a calculated one from the Alexandria database", "slab": {"atoms": 36, "thickness_A": 10.8, "surface_cell": {"a": 4.07, "b": 7.32, "gamma": 73.8}}}, "ground_state": {"method": "r²SCAN", "program": "dft", "energy_above_hull_meV_per_atom": 8, "magnetic_order": "ferromagnetic"}, "run_times": {"this_property": ["The learned potential PET-OMat, first guess at the structure, which DFT may not use (12 atoms): 6 s on 4 vCPUs (AMD EPYC).", "The learned potential PET-OMat, screening and relaxations of candidate slabs, 4 runs (at most 96 atoms): from 58 s (1 face) to 4.0 min (13 faces) on 16 vCPUs (AMD EPYC), summing to 7.2 min.", "r²SCAN relaxation in a fixed cell, 3 runs (spin-polarised, cell with vacuum, 5 steps): from 77 s (36 atoms, 45 k-points) to 87 s (24 atoms, 81 k-points) on 16 vCPUs (AMD EPYC), summing to 4.0 min.", "r²SCAN single point, 6 runs (spin-polarised): from 42 s (12 atoms, 1,960 k-points) to 2.5 min (36 atoms, 112 k-points, cell with vacuum) on 16 vCPUs (AMD EPYC), summing to 10 min.", "Together these used 5.7 vCPU-hours.", "These runs were for 3 cuts of its faces together."]}}